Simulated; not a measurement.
{"formula": "Ga3AlN4", "space_group": "Pm", "property": "self-trapping of a carrier as a small polaron", "of": {"carrier": "electron"}, "method": {"name": "r²SCAN supercell at one k-point, searched from several distortions in PBEsol, with the carrier's self-interaction avoided by taking its energy from an orbital of the distorted, neutral cell and its forces from a run with a twentieth of it", "program": "VASP 6.6.1, with our DFT code for the permittivities", "known_error": "In 34 cases in oxides and halides, of which only three were free holes, it agreed with measurement on whether a carrier traps itself."}, "notes": ["A starting distortion around a single atom was calculated for Ga, and for no other element.", "Only a few of the crystal's bonds and sites were distorted, so a trap elsewhere isn't ruled out.", "The remaining notes are on the crystal's structure and ground state.", "The gap in r²SCAN is typically 20 to 30% too narrow, by our tests."], "structure": {"cell": {"a": 5.139, "b": 3.163, "c": 5.477, "beta": 90.04}, "sites": [["Ga", "1a", 0, 0, 0], ["Ga", "1a", 0.4994, 0, 0.6653], ["Ga", "1b", 0.0001, 0.5, 0.4964], ["Al", "1b", 0.4987, 0.5, 0.1642], ["N", "1a", 0.3819, 0, 0.0055], ["N", "1a", 0.879, 0, 0.6653], ["N", "1b", 0.3798, 0.5, 0.4909], ["N", "1b", 0.8675, 0.5, 0.1642]], "relaxed_in": "r²SCAN", "starting_structure": "a calculated one from the Materials Project"}, "values": {"trapping_energy_eV": 0.0}, "ground_state": {"method": "r²SCAN", "program": "our DFT code", "energy_above_hull_meV_per_atom": 4, "magnetic_order": "none"}, "notes_on_the_results": {"notes": ["The supercell has 64 atoms, and its images lie 9.8 Å apart. In that cell, at one mean-value k-point, away from Γ, VASP relaxed four starting distortions with PBEsol, in which none bound the electron, and then the likeliest of them with r²SCAN. In r²SCAN, at that k-point, the undistorted cell's lowest empty orbital is 64% on N and 34% on Ga, counting only what lies within spheres about the atoms, which would miss much of it if it is s-like.", "No self-trapped electron was found. From the likeliest starting structure it spread too far to count as localised in both functionals, even when the forces that it exerts on the atoms were artificially increased. So the trapping energy is given as 0. A large polaron, wider than the cell, isn't ruled out.", "The remaining notes are on the crystal's structure and ground state.", "An estimate puts this formula's other structure higher. It rests on a stored DFT result in our DFT code's r²SCAN."]}, "run_times": {"this_property": ["Our DFT code, r²SCAN single point (8 atoms, 90 k-points): 5 s on 4 vCPUs (AMD EPYC 9R45).", "Our DFT code, r²SCAN DFPT Γ-point phonons, permittivity and Born charges with their ground state (8 atoms, 168 k-points, further k-points of its own for the field's response): 50 s on 4 vCPUs (Intel Xeon Platinum 8488C).", "pydefect, finite-size charge corrections: 2 s on 4 vCPUs (Intel Xeon)."]}}